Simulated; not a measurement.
{"material": "amorphous BInO₃ on 4H-SiC", "family": "amorphous insulators on GaN and silicon carbide", "design": {"channel": "4H-SiC", "host": "B", "guest": "In", "share": 0.5, "nitrogen": 0}, "what": "one cell of amorphous BInO₃", "formula": "In25B25O75", "method": "Quenched from the melt with the learned potential PET-MAD, which also gave the vibrations, and relaxed with its cell in r²SCAN (our DFT code). The gap with vibrations is from one snapshot, so its difference from the gap at rest is noisy. A gap is at Γ. It passes over one filled level for every 20 anions, and up to as many empty ones that are spread over fewer than ten atoms. The optical permittivity is from r²SCAN in VASP.", "check_against_measurements": {"summary": "Barriers for holes were compared with 18 photoemission values from three groups, mostly of simple oxides on GaN. A change of insulator within one group's values was 0.63 eV off, against 1.03 eV for predicting no change, but among the metal oxides alone it was hardly better than predicting no change. Barriers for electrons failed the same check (1.6 eV off, no better than no change), and oxynitrides, the interface's own dipole and the other properties are unchecked.", "properties": {"barrier for holes": {"bar": "missed, with an error in a change of 0.63 eV, where 0.5 was allowed and predicting no change gives 1.03", "least_change_taken_as_resolved": "0.65 eV"}}, "failed": {"barrier for electrons": "an error in a change of 1.63 eV, against a bar of 0.50 and 1.60 for predicting no change"}}, "known_limit": "Against 12 measured cases on GaN and SiC, ten of this method's conduction edges were within about 0.8 eV, as often high as low. MgO's was about 3 eV too low, and that of an oxide of Al and Ti 1.5 eV too high. So a change in the barrier for electrons between insulators was no better than predicting none.", "caveats": ["By our own rule, a cell is partly crystallised if its cations' strongest Bragg peak is over half a perfect crystal's. Glassy ones have 0.15 to 0.4 of it, and some lie between.", "The hybrid's gaps of these glasses can miss those of real films by about 2 eV either way. Silica's is 9.9 eV against a measured 8.9 (Afanas'ev and Stesmans, 2000), and MgO's barriers on GaN are 2.3 eV for holes and 0.1 for electrons, against a measured 1.2 and 2.8 (Supardan and colleagues, 2019)."], "quench_ps": 13.8, "partly_crystallised": false, "density_g_cm3": 4.466, "optical_permittivity_zz": 3.033, "gap_ev": {"r2scan": 2.752, "hse06": 3.863, "dielectric_dependent_pbe0": 5.395, "dielectric_dependent_pbe0_with_vibrations": 4.997}, "cations": {"B": {"anions_around": 3.08, "median_bond_angstrom": 1.379}, "In": {"anions_around": 5.52, "median_bond_angstrom": 2.154}}, "largest_force_left_ev_angstrom": 0.033, "structure_from_learned_potential": {"lattice_angstrom": [[11.744, 0.0, 0.0], [0.0, 11.744, 0.0], [0.0, 0.0, 11.744]], "sites_fractional": [["B", 0.3771, 0.2512, 0.7611], ["O", 0.1858, 0.9073, 0.2951], ["O", 0.4627, 0.8837, 0.3641], ["O", 0.0684, 0.417, 0.2413], ["In", 0.2207, 0.8194, 0.4567], ["B", 0.4702, 0.6256, 0.9787], ["O", 0.2597, 0.1334, 0.1844], ["In", 0.4701, 0.3934, 0.1119], ["In", 0.0085, 0.3457, 0.8274], ["In", 0.6947, 0.6568, 0.149], ["In", 0.4104, 0.9911, 0.793], ["O", 0.2826, 0.232, 0.6911], ["O", 0.4809, 0.2219, 0.0685], ["O", 0.8907, 0.4728, 0.3952], ["O", 0.8585, 0.0235, 0.547], ["B", 0.2332, 0.4207, 0.9769], ["In", 0.4372, 0.3534, 0.429], ["O", 0.2676, 0.7317, 0.3025], ["B", 0.6044, 0.539, 0.5002], ["In", 0.4387, 0.0369, 0.455], ["O", 0.545, 0.6538, 0.5029], ["In", 0.4295, 0.6702, 0.3519], ["O", 0.7643, 0.826, 0.1505], ["O", 0.0621, 0.4426, 0.6931], ["O", 0.08, 0.5912, 0.1335], ["O", 0.6809, 0.301, 0.7068], ["O", 0.0324, 0.1465, 0.349], ["In", 0.7647, 0.0713, 0.3941], ["O", 0.7001, 0.1667, 0.2445], ["O", 0.2969, 0.3568, 0.0496], ["In", 0.0841, 0.9038, 0.7001], ["O", 0.6631, 0.8992, 0.3172], ["O", 0.2402, 0.5917, 0.6819], ["In", 0.1772, 0.9213, 0.9963], ["O", 0.1289, 0.7188, 0.9778], ["O", 0.4569, 0.5144, 0.986], ["O", 0.2795, 0.3662, 0.5355], ["O", 0.6045, 0.5031, 0.1805], ["O", 0.5438, 0.3551, 0.2888], ["B", 0.2948, 0.2432, 0.5624], ["In", 0.9809, 0.1773, 0.5248], ["O", 0.5468, 0.7421, 0.2432], ["O", 0.8362, 0.2272, 0.4325], ["In", 0.935, 0.2925, 0.2971], ["B", 0.843, 0.5833, 0.3667], ["B", 0.8418, 0.8526, 0.8134], ["In", 0.5937, 0.7422, 0.8206], ["B", 0.0554, 0.6931, 0.8842], ["B", 0.9963, 0.4594, 0.4461], ["In", 0.8689, 0.9509, 0.067], ["O", 0.8675, 0.4196, 0.9048], ["O", 0.7456, 0.0783, 0.0713], ["O", 0.4068, 0.2057, 0.5274], ["O", 0.0399, 0.9564, 0.1028], ["O", 0.3637, 0.7285, 0.5198], ["O", 0.5282, 0.4537, 0.5473], ["B", 0.7838, 0.2864, 0.6809], ["O", 0.2025, 0.1796, 0.5129], ["O", 0.4108, 0.1682, 0.8335], ["B", 0.03, 0.4867, 0.157], ["B", 0.547, 0.8635, 0.2785], ["O", 0.7671, 0.7642, 0.7945], ["O", 0.8246, 0.6103, 0.2606], ["O", 0.889, 0.2709, 0.6672], ["O", 0.8786, 0.5991, 0.6541], ["B", 0.8036, 0.5981, 0.5644], ["B", 0.1413, 0.6137, 0.0384], ["O", 0.8452, 0.9636, 0.2714], ["B", 0.1902, 0.0669, 0.5362], ["B", 0.3268, 0.1853, 0.2663], ["O", 0.428, 0.1319, 0.2989], ["O", 0.0876, 0.0401, 0.5846], ["O", 0.7027, 0.5408, 0.5768], ["O", 0.0372, 0.3502, 0.4543], ["In", 0.1043, 0.053, 0.2311], ["O", 0.3426, 0.9904, 0.9708], ["In", 0.2385, 0.4205, 0.7064], ["O", 0.8868, 0.8752, 0.9135], ["B", 0.6081, 0.0068, 0.6004], ["B", 0.4612, 0.6982, 0.5743], ["O", 0.2705, 0.9867, 0.5106], ["In", 0.3176, 0.1747, 0.0076], ["In", 0.5557, 0.1024, 0.1694], ["O", 0.6322, 0.5187, 0.3815], ["O", 0.0813, 0.7419, 0.7827], ["B", 0.2456, 0.8254, 0.2349], ["O", 0.6397, 0.5673, 0.81], ["B", 0.7572, 0.89, 0.2489], ["B", 0.8141, 0.9685, 0.6362], ["O", 0.9425, 0.4444, 0.0925], ["B", 0.0886, 0.106, 0.8821], ["O", 0.39, 0.6999, 0.9269], ["B", 0.8671, 0.4792, 0.0096], ["O", 0.4979, 0.9907, 0.635], ["O", 0.7892, 0.5641, 0.0167], ["O", 0.5261, 0.9313, 0.1684], ["O", 0.2779, 0.8329, 0.1236], ["In", 0.57, 0.4412, 0.7169], ["O", 0.1876, 0.3705, 0.8815], ["O", 0.2709, 0.8877, 0.7512], ["In", 0.063, 0.6175, 0.6331], ["O", 0.8845, 0.9117, 0.7146], ["O", 0.4718, 0.7076, 0.6901], ["O", 0.5318, 0.8933, 0.878], ["O", 0.0247, 0.1752, 0.818], ["In", 0.4481, 0.8511, 0.0345], ["O", 0.3597, 0.5063, 0.3502], ["O", 0.0911, 0.9896, 0.8548], ["O", 0.9795, 0.6111, 0.8956], ["B", 0.5988, 0.4587, 0.2884], ["O", 0.6989, 0.9647, 0.6621], ["O", 0.0728, 0.5465, 0.462], ["B", 0.7795, 0.154, 0.155], ["O", 0.5645, 0.6928, 0.0126], ["O", 0.1498, 0.1337, 0.9774], ["O", 0.2134, 0.5364, 0.9923], ["O", 0.6185, 0.0601, 0.4968], ["In", 0.8166, 0.588, 0.8276], ["O", 0.416, 0.3626, 0.7623], ["In", 0.3048, 0.7198, 0.7709], ["In", 0.1993, 0.4293, 0.3739], ["O", 0.3022, 0.2887, 0.3111], ["O", 0.8805, 0.2077, 0.154], ["O", 0.094, 0.784, 0.5661], ["O", 0.8295, 0.6506, 0.4631]]}, "structure_after_r2scan": {"lattice_angstrom": [[11.766, 0.113, 0.026], [0.113, 11.6, -0.105], [0.026, -0.105, 11.827]], "sites_fractional": [["B", 0.3799, 0.2512, 0.7611], ["O", 0.1818, 0.9072, 0.2952], ["O", 0.4597, 0.878, 0.3594], ["O", 0.0666, 0.421, 0.2412], ["In", 0.2153, 0.8192, 0.4559], ["B", 0.4696, 0.6228, 0.9739], ["O", 0.2625, 0.1298, 0.1851], ["In", 0.4736, 0.3905, 0.1084], ["In", 0.0149, 0.352, 0.8288], ["In", 0.6934, 0.6547, 0.1472], ["In", 0.41, 0.9918, 0.7916], ["O", 0.2872, 0.2312, 0.6903], ["O", 0.4825, 0.2155, 0.0684], ["O", 0.8904, 0.4774, 0.3945], ["O", 0.8588, 0.0263, 0.5519], ["B", 0.2369, 0.4241, 0.9805], ["In", 0.4361, 0.3522, 0.4268], ["O", 0.2649, 0.7292, 0.3017], ["B", 0.6059, 0.5345, 0.4961], ["In", 0.4398, 0.0327, 0.4542], ["O", 0.542, 0.6494, 0.4971], ["In", 0.4284, 0.6713, 0.3504], ["O", 0.7621, 0.8255, 0.1486], ["O", 0.0668, 0.4429, 0.6925], ["O", 0.0676, 0.5957, 0.1316], ["O", 0.6853, 0.2954, 0.705], ["O", 0.0306, 0.1477, 0.3501], ["In", 0.7671, 0.0735, 0.3998], ["O", 0.6997, 0.167, 0.2515], ["O", 0.3, 0.3572, 0.0513], ["In", 0.0831, 0.9088, 0.7029], ["O", 0.6582, 0.8973, 0.3144], ["O", 0.2401, 0.5939, 0.6792], ["In", 0.174, 0.9165, 0.9978], ["O", 0.1221, 0.7209, 0.9794], ["O", 0.458, 0.5103, 0.9833], ["O", 0.2804, 0.3678, 0.5365], ["O", 0.6124, 0.4954, 0.1773], ["O", 0.5384, 0.3548, 0.284], ["B", 0.2958, 0.2438, 0.562], ["In", 0.9843, 0.1823, 0.5251], ["O", 0.5469, 0.7358, 0.2394], ["O", 0.8363, 0.232, 0.4368], ["In", 0.9329, 0.2963, 0.3004], ["B", 0.8397, 0.5888, 0.3675], ["B", 0.8422, 0.8541, 0.8145], ["In", 0.5954, 0.7397, 0.8181], ["B", 0.0561, 0.6924, 0.8825], ["B", 0.9955, 0.465, 0.4454], ["In", 0.868, 0.9472, 0.0706], ["O", 0.8682, 0.4186, 0.9056], ["O", 0.7439, 0.0785, 0.077], ["O", 0.4064, 0.2038, 0.5236], ["O", 0.0379, 0.9566, 0.1038], ["O", 0.3632, 0.7329, 0.5217], ["O", 0.5327, 0.4479, 0.5432], ["B", 0.7893, 0.2846, 0.6811], ["O", 0.2007, 0.1818, 0.5162], ["O", 0.4099, 0.1694, 0.8363], ["B", 0.0244, 0.4889, 0.158], ["B", 0.5453, 0.8591, 0.2738], ["O", 0.7685, 0.7651, 0.7942], ["O", 0.8227, 0.616, 0.2622], ["O", 0.8954, 0.2751, 0.6685], ["O", 0.8774, 0.5984, 0.6516], ["B", 0.8012, 0.5996, 0.5639], ["B", 0.1356, 0.6166, 0.0422], ["O", 0.8415, 0.9601, 0.2752], ["B", 0.1906, 0.0674, 0.537], ["B", 0.3281, 0.1824, 0.2673], ["O", 0.4301, 0.1293, 0.2994], ["O", 0.0882, 0.0414, 0.5848], ["O", 0.702, 0.5405, 0.5747], ["O", 0.0381, 0.3543, 0.4528], ["In", 0.1051, 0.056, 0.2292], ["O", 0.3375, 0.9864, 0.9679], ["In", 0.2428, 0.4225, 0.7076], ["O", 0.8871, 0.8749, 0.9145], ["B", 0.6083, 0.0068, 0.6012], ["B", 0.4606, 0.6963, 0.5716], ["O", 0.2709, 0.986, 0.508], ["In", 0.3174, 0.1727, 0.0101], ["In", 0.5596, 0.0989, 0.1712], ["O", 0.6369, 0.5121, 0.3787], ["O", 0.0805, 0.7458, 0.7847], ["B", 0.2426, 0.8235, 0.2348], ["O", 0.6442, 0.5641, 0.8081], ["B", 0.7541, 0.888, 0.2493], ["B", 0.8139, 0.9719, 0.6396], ["O", 0.9389, 0.4428, 0.0938], ["B", 0.0894, 0.1094, 0.8879], ["O", 0.3883, 0.6967, 0.9215], ["B", 0.8675, 0.4802, 0.0095], ["O", 0.4983, 0.9893, 0.634], ["O", 0.7947, 0.5725, 0.0142], ["O", 0.5237, 0.9272, 0.1659], ["O", 0.2762, 0.8297, 0.1243], ["In", 0.5738, 0.439, 0.7117], ["O", 0.1929, 0.377, 0.8829], ["O", 0.2715, 0.8919, 0.7448], ["In", 0.062, 0.6189, 0.6352], ["O", 0.8841, 0.915, 0.7181], ["O", 0.475, 0.7012, 0.6869], ["O", 0.5301, 0.892, 0.8762], ["O", 0.0287, 0.1792, 0.8214], ["In", 0.4455, 0.8493, 0.0317], ["O", 0.3573, 0.5075, 0.3529], ["O", 0.0913, 0.9911, 0.8599], ["O", 0.9874, 0.6032, 0.8866], ["B", 0.6009, 0.4542, 0.2849], ["O", 0.6989, 0.9687, 0.6652], ["O", 0.0705, 0.5526, 0.4625], ["B", 0.7784, 0.1542, 0.1618], ["O", 0.5622, 0.6904, 0.009], ["O", 0.1478, 0.1381, 0.9838], ["O", 0.2146, 0.5399, 0.0035], ["O", 0.619, 0.0567, 0.4973], ["In", 0.8202, 0.5867, 0.8263], ["O", 0.4207, 0.3625, 0.7596], ["In", 0.308, 0.7232, 0.7643], ["In", 0.1981, 0.4312, 0.3751], ["O", 0.2999, 0.2867, 0.3134], ["O", 0.8788, 0.2073, 0.1598], ["O", 0.0928, 0.7859, 0.5688], ["O", 0.8233, 0.6556, 0.4649]]}, "run_times": ["r²SCAN and HSE06 on the channel's crystal in our DFT code (8 atoms): 8 s on 16 vCPUs (Intel Xeon).", "melt, quench and vibrations of the glass with PET-MAD, 6 runs (125 atoms): 1,385 to 3,505 s each on 4 vCPUs (AMD EPYC, Intel Xeon).", "r²SCAN relaxation of the glass in our DFT code, 6 runs (125 atoms): 205 to 581 s each on 16 vCPUs (AMD EPYC, Intel Xeon).", "levels of the glass in our DFT code, once with HSE06 and twice with dielectric-dependent PBE0, 6 runs (125 atoms): 385 to 1,865 s each on 16 vCPUs (AMD EPYC, Intel Xeon).", "melt and quench of the insulator on the channel with PET-MAD, 10 runs (295 atoms): 1,582 to 6,451 s each on 16 vCPUs (AMD EPYC).", "r²SCAN relaxation of the stack in our DFT code, 10 runs (391 atoms): 190 to 1,084 s each on 16 vCPUs (AMD EPYC, Intel Xeon)."]}